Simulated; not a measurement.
{"property": "core-level binding energies and their shifts (XPS)", "surface": "bare Ir(111)", "species": "AlMeCl2 (dichloro(methyl)aluminium), adsorbed whole. Its Al is bonded to 3 Ir of the surface; its C is bonded to 1 Ir of the surface; 1 of its Cl is bonded to 1 Ir of the surface.", "structure_from": "r²SCAN+rVV10 in our DFT code relaxed it, after a search with a learned potential. It's the lowest structure found in which the adsorbate stays whole, and its reactions, which may lead lower, weren't searched for. In that functional it lies at -2.33 eV from the clean slab and the free adsorbate.", "series": ["Core levels after adsorption of the methylaluminium chlorides on bare Ir(111), changing the number of Cl", "Core levels after adsorption of compounds of Al on bare Ir(111), changing the ligands", "Core levels after adsorption of AlMeCl2 on the close-packed faces of bare metals, changing the metal"], "slab": "The slab was cut from the bulk crystal, with 4 atomic layers. The lowest 2 are held at the bulk's places. Here its cell has 64 Ir, Al, C, 3 H and 2 Cl in all, on 1.02 nm², which makes 0.98 of the added species per nm².", "definition": "A binding energy is the energy that takes one electron out of that atom's core shell, with the other electrons relaxed and the nuclei held, as in the main line of an X-ray photoelectron spectrum (XPS). It counts from the Fermi level. For a shift from a gas, the clean face's work function is added. A shift is this line less the other, so that a positive one is a higher binding energy. Its initial-state part is the change in the depth of the shell's Kohn–Sham level without a hole, and its final-state part is the rest, which is negative where the hole is better screened. Satellites, multiplets and vibrations are left out.", "method": "Plane-wave PAW DFT in VASP 6.6.1, in r²SCAN, RPBE and PBEsol, all on that one structure, with a cutoff of 450 eV, real-space projectors, Gaussian smearing of 0.15 eV, a shifted 3×3 mesh, and the Coulomb kernel cut off across the vacuum. The PAW files are Ir, Al_GW, C, H and Cl_GW. Each energy is the difference of two self-consistent total energies, with and without the hole (ΔSCF). The hole is spherical and has no spin, and the rest of the core is frozen. The runs have no spin. The electron goes to the Fermi level. Our own classical correction, for a charge and its mirror image with the calculated dipole, takes out the repulsion of the hole's periodic images. Charges are Bader's, from critic2, and count the hole's own. They're only a rough guide to a shift, since a hole makes its atom's basin swell, and the border between two atoms of one element moves easily. So a species' gain of Bader electrons overstates what the hole draws from the slab, most of all where its atom is bonded to the surface. A bond here is a distance within about 0.4 Å of the sum of two covalent radii.", "scale": "The calculation gives only differences, so each functional is made to match one measured line of each element, which no shift depends on: Al 2p3/2 at 72.7 eV from the Fermi level in aluminium (as given by Preobrajenski et al., 2021); Cl 2p3/2 at 207.39 eV in HCl gas (as given by Beach, 1985); C 1s at 290.84 eV in CH4 gas (as given by Wang and Chong, 2025); Ir 4f7/2 at 60.8 eV from the Fermi level in iridium (as given by the X-Ray Data Booklet).", "known_errors": "Our lab check was on faces of metals, clean and with atoms or small molecules. r²SCAN missed 19 measured shifts of the substrate's own top atoms by 0.07 eV on average, or 20% of their mean size (RPBE by 0.06 eV and PBEsol by 0.06 eV), and by 0.1 at most, and had the right sign in 15 of the 15 of 0.2 eV or more. It missed 34 binding energies by 0.20 eV on average, or 0.05% (RPBE by 0.26 eV and PBEsol by 0.27 eV), and by 0.7 at most. In a change of those from one species or surface to another it missed by 0.29 eV, or 23% of the changes' mean size. That met our own marks. It had no case like this one, with such a species on this sort of substrate, so these values' errors may be larger. The scale of Al is set in a metallic crystal, and carries over to other materials less well. On such scales r²SCAN's binding energies of gases were off from measurements by -0.1 to +0.1 eV for Sn, -1.2 to -0.3 eV for Ti, -1.1 to -0.3 eV for Cr, +0.3 to +0.4 eV for Fe and +0.2 to +0.9 eV for Co (at most 0.3%), and no other element was tested. A distance between such a line and another element's has that error too, and shifts between like compounds should be surer. On the molecules by which we chose the PAW files, r²SCAN's shifts differed on average from those of all-electron PySCF, whose whole core relaxes, by 0.15 eV for Al (6%; 6 molecules; 0.09 eV in the final-state part alone), 0.09 eV for Cl (3%; 7 molecules; 0.03 eV in the final-state part alone) and 0.05 eV for C (1%; 10 molecules; 0.03 eV in the final-state part alone). No all-electron calculation has tested the frozen core of Ir. In tests on Al, Cu or Ru, a line moved by 0.02 eV on average and 0.07 at most with the holes twice as far apart, at the same coverage (6 holes, in PBEsol); by 0.01 eV on average and 0.02 at most with a finer k-mesh (6 holes, in PBEsol); by 0.04 eV on average and 0.14 at most with a cutoff of 600 eV and exact projectors (6 holes, in r²SCAN). At the top of a tall species the holes' distance moved one by 0.11 eV. No thicker slab of a metal was tested. No shift of a surface species from a free molecule was checked against measurements, and such a one also has the error of the face's vacuum level. The lines are for this coverage, and include the field of the species in the other cells. In three PBEsol tests outside metals, a quarter of the coverage moved a line by 0.14 to 0.37 eV, or 14 to 27% of the species' change to the vacuum level. A line also depends on its structure: bonds 0.02 Å shorter moved one molecule's Hf 4f by 0.22 eV.", "substrate": {"about": "Its own lines are of a hole in a supercell of 64 atoms of the bulk crystal, at the slab's calculated lattice. The scales' crystals have lattices of their own, so even a pure metal's line can differ a little from the one that sets its scale.", "binding_energy_eV": {"Ir 4f7/2": {"r²SCAN": 60.81, "RPBE": 60.81, "PBEsol": 60.81}}, "clean_face's_work_function_eV": {"r²SCAN": 5.56, "RPBE": 5.35, "PBEsol": 5.64}, "work_function_with_the_species_in_r²SCAN_eV": 5.56}, "lines": [{"line": "Al 2p3/2", "atom": "Al1", "which_is": "Al in AlMeCl2, bonded to 2 Cl and C, and to 3 Ir of the surface", "atoms_like_it_with_itself": 1, "bond_lengths_ang": {"Cl": [2.11, 2.24], "C": [2.27], "surface Ir": [2.44, 2.54, 2.92]}, "height_over_the_clean_face's_outermost_heavy_atom_ang": 2.1, "binding_energy_eV": {"r²SCAN": 73.54, "RPBE": 73.5, "PBEsol": 73.41}, "shifts": [{"from": "free AlMeCl2's Al bonded to C and 2 Cl", "eV": {"r²SCAN": -2.44, "RPBE": -2.51, "PBEsol": -2.33}, "initial-state_part_in_r²SCAN_eV": 0.47, "final-state_part_in_r²SCAN_eV": -2.91}], "in_r²SCAN": {"bader_charge_without_and_with_the_hole_e": [2.28, 1.86], "species'_gain_of_bader_electrons_with_the_hole": 1.19, "correction_for_the_hole's_images_already_included_eV": -0.02}}, {"line": "Cl 2p3/2", "atom": "Cl2", "which_is": "Cl in AlMeCl2, bonded to Al, and to Ir of the surface", "atoms_like_it_with_itself": 1, "bond_lengths_ang": {"Al": [2.24], "surface Ir": [2.49]}, "height_over_the_clean_face's_outermost_heavy_atom_ang": 2.6, "binding_energy_eV": {"r²SCAN": 198.51, "RPBE": 198.56, "PBEsol": 198.57}, "shifts": [{"from": "free AlMeCl2's Cl bonded to Al", "eV": {"r²SCAN": -1.82, "RPBE": -1.9, "PBEsol": -1.69}, "initial-state_part_in_r²SCAN_eV": 1.22, "final-state_part_in_r²SCAN_eV": -3.04}], "in_r²SCAN": {"bader_charge_without_and_with_the_hole_e": [-0.64, -0.06], "species'_gain_of_bader_electrons_with_the_hole": 0.52, "correction_for_the_hole's_images_already_included_eV": -0.03}}, {"line": "C 1s", "atom": "C3", "which_is": "C in AlMeCl2, bonded to 3 H and Al, and to Ir of the surface", "atoms_like_it_with_itself": 1, "bond_lengths_ang": {"H": [1.09, 1.09, 1.11], "Al": [2.27], "surface Ir": [2.18]}, "height_over_the_clean_face's_outermost_heavy_atom_ang": 2.3, "binding_energy_eV": {"r²SCAN": 283.56, "RPBE": 283.63, "PBEsol": 283.65}, "shifts": [{"from": "free AlMeCl2's C bonded to 3 H and Al", "eV": {"r²SCAN": -1.25, "RPBE": -1.36, "PBEsol": -1.17}, "initial-state_part_in_r²SCAN_eV": 1.72, "final-state_part_in_r²SCAN_eV": -2.97}], "in_r²SCAN": {"bader_charge_without_and_with_the_hole_e": [-0.41, -1.22], "species'_gain_of_bader_electrons_with_the_hole": 0.68, "correction_for_the_hole's_images_already_included_eV": -0.02}}, {"line": "Cl 2p3/2", "atom": "Cl4", "which_is": "Cl in AlMeCl2, bonded to Al", "atoms_like_it_with_itself": 1, "bond_lengths_ang": {"Al": [2.11]}, "height_over_the_clean_face's_outermost_heavy_atom_ang": 3.8, "binding_energy_eV": {"r²SCAN": 198.28, "RPBE": 198.35, "PBEsol": 198.3}, "shifts": [{"from": "free AlMeCl2's Cl bonded to Al", "eV": {"r²SCAN": -2.06, "RPBE": -2.13, "PBEsol": -1.97}, "initial-state_part_in_r²SCAN_eV": -0.08, "final-state_part_in_r²SCAN_eV": -1.98}], "in_r²SCAN": {"bader_charge_without_and_with_the_hole_e": [-0.79, -0.03], "species'_gain_of_bader_electrons_with_the_hole": 0.49, "correction_for_the_hole's_images_already_included_eV": -0.16}}, {"line": "Ir 4f7/2", "atom": "Ir5", "which_is": "surface Ir bonded to 9 Ir, and to C and Al of the species", "atoms_like_it_with_itself": 1, "bond_lengths_ang": {"Ir": "2.69 to 2.84", "species C": [2.18], "species Al": [2.54]}, "height_over_the_clean_face's_outermost_heavy_atom_ang": 0.2, "binding_energy_eV": {"r²SCAN": 60.56, "RPBE": 60.55, "PBEsol": 60.54}, "shifts": [{"from": "the substrate's own line", "eV": {"r²SCAN": -0.25, "RPBE": -0.26, "PBEsol": -0.27}, "initial-state_part_in_r²SCAN_eV": -0.44, "final-state_part_in_r²SCAN_eV": 0.19}], "in_r²SCAN": {"bader_charge_without_and_with_the_hole_e": [-0.21, -0.34], "correction_for_the_hole's_images_already_included_eV": 0.0}}, {"line": "Ir 4f7/2", "atom": "Ir6", "which_is": "surface Ir bonded to 9 Ir, and to Cl and Al of the species", "atoms_like_it_with_itself": 1, "bond_lengths_ang": {"Ir": "2.70 to 2.81", "species Cl": [2.49], "species Al": [2.92]}, "height_over_the_clean_face's_outermost_heavy_atom_ang": 0.1, "binding_energy_eV": {"r²SCAN": 60.57, "RPBE": 60.57, "PBEsol": 60.58}, "shifts": [{"from": "the substrate's own line", "eV": {"r²SCAN": -0.24, "RPBE": -0.24, "PBEsol": -0.23}, "initial-state_part_in_r²SCAN_eV": -0.26, "final-state_part_in_r²SCAN_eV": 0.02}], "in_r²SCAN": {"bader_charge_without_and_with_the_hole_e": [0.03, -0.12], "correction_for_the_hole's_images_already_included_eV": 0.0}}, {"line": "Ir 4f7/2", "atom": "Ir7", "which_is": "surface Ir bonded to 9 Ir, and to Al of the species", "atoms_like_it_with_itself": 1, "bond_lengths_ang": {"Ir": "2.65 to 2.83", "species Al": [2.44]}, "height_over_the_clean_face's_outermost_heavy_atom_ang": 0.0, "binding_energy_eV": {"r²SCAN": 60.3, "RPBE": 60.3, "PBEsol": 60.3}, "shifts": [{"from": "the substrate's own line", "eV": {"r²SCAN": -0.51, "RPBE": -0.51, "PBEsol": -0.51}, "initial-state_part_in_r²SCAN_eV": -0.62, "final-state_part_in_r²SCAN_eV": 0.11}], "in_r²SCAN": {"bader_charge_without_and_with_the_hole_e": [-0.55, -0.65], "correction_for_the_hole's_images_already_included_eV": 0.0}}], "agreement_of_the_functionals": {"shifts_whose_sign_they_agree_on": 7, "shifts_whose_sign_they_disagree_on": 0, "their_mean_span": "0.11 eV, or 9% of the shifts' mean size"}, "clean_face's_top_atoms'_binding_energies_in_r²SCAN_eV": ["Ir bonded to 9 Ir, 0.0 Å deep: 60.34", "Ir bonded to 12 Ir, 2.2 Å deep: 60.96"], "structure": {"about": "In Å, with z along the outward normal. The atoms with lines are numbered, and the rest of the species and the slab's nearest atoms follow.", "cell_ang": [[10.844, 0.0, 0.0], [-5.422, 9.391, 0.0], [0.0, 0.0, 21.0]], "atoms": ["Al1 0.00 0.00 0.00", "Cl2 0.07 2.19 0.44", "C3 2.21 -0.48 0.19", "Cl4 -0.72 -1.05 1.68", "Ir5 1.63 -0.35 -1.91", "Ir6 0.21 2.08 -2.04", "Ir7 -1.20 -0.33 -2.10", "H 1.81 0.22 0.96", "H 3.26 -0.18 0.20", "H 2.13 -1.49 0.58", "Ir 4.31 -0.31 -2.14", "Ir -3.85 -0.32 -2.13", "Ir -2.50 -2.66 -2.13", "Ir 0.22 0.46 -4.24", "Ir -2.49 0.47 -4.31", "Ir -1.13 -1.88 -4.31", "Ir 2.94 -2.69 -2.14", "Ir 1.56 2.80 -4.27", "Ir -1.15 4.40 -2.14", "Ir 1.58 4.40 -2.13", "Ir -1.13 2.80 -4.28", "Ir -2.53 2.04 -2.13", "Ir 0.20 -2.68 -2.12", "Ir 2.95 2.06 -2.13", "Ir 1.57 -1.86 -4.27", "Ir 2.90 0.46 -4.28"]}, "run_times": ["the ground state of a slab in VASP, in PBEsol and then RPBE and then r²SCAN (71 atoms): 3,355 s on 16 vCPUs (AMD EPYC).", "a core hole of a slab in VASP, in PBEsol and then RPBE and then r²SCAN, 7 runs (71 atoms): 1,441 to 3,269 s each on 16 vCPUs (AMD EPYC)."]}